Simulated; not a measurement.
{"formula": "NbV2Sb", "space_group": "Ama2", "property": "Bader charges", "method": {"name": "r²SCAN, with Bader's analysis of the density", "program": "our DFT code", "known_error": "In our tests on over 100 crystals, our DFT code's and VASP's mean charges of an element differed by 0.01 e in the median, and by about 0.3 e at most, in perchlorates, where our DFT code's match a calculation with all the electrons."}, "notes": ["Sites are numbered by element in the order of the structure's list, and are given only where an element's atoms differ by 0.05 e or more.", "A Bader charge is not an oxidation state: in a salt it's usually smaller, and in an alloy it also counts how the atoms share the space.", "Our own script averages the atoms' charges, and gives any maximum of the density on a bond between two like atoms of a non-metal or metalloid to those atoms.", "Electrons between the atoms, as in an electride, count as an atom's unless the density has a maximum there.", "The values leave out spin–orbit coupling."], "caution": "The crystal's structure or ground state is in some doubt; see the notes after the results.", "values": {"mean_charges_e": {"Nb": 0.27, "V": 0.49, "Sb": -1.25}, "charges_of_unlike_sites_e": {"V1": 0.45, "V2": 0.53}, "mean_basin_volumes_Å3": {"Nb": 16.4, "V": 12.5, "Sb": 22.9}}, "structure": {"cell": {"a": 5.037, "b": 7.113, "c": 7.182}, "sites": [["Nb", "4b", 0.25, 0.1239, 0], ["V", "4a", 0, 0, 0.3652], ["V", "4b", 0.25, 0.3702, 0.2532], ["Sb", "4b", 0.25, 0.2369, 0.6216]], "relaxed_in": "r²SCAN", "starting_structure": "a calculated one from the Open Quantum Materials Database"}, "ground_state": {"method": "r²SCAN", "program": "our DFT code", "energy_above_hull_meV_per_atom": 48, "magnetic_order": "antiferromagnetic", "kind_of_order_is_decided_in_this_method": false}, "notes_on_the_results": {"notes": ["The remaining notes are on the crystal's structure and ground state.", "The magnetic order is undecided, since the lowest states are too close to rank with confidence. DFT often gives a metal weak moments that the real one lacks, so this one's may not be real."]}, "run_times": {"this_property": ["Our DFT code, r²SCAN single point with Bader charges (8 atoms, 700 k-points, spin-polarised): 1.8 min on 16 vCPUs (AMD EPYC)."]}}